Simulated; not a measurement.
{"formula": "YCuPb", "space_group": "P6_3mc", "property": "Seebeck coefficient against doping and temperature", "of": {"carriers": "holes"}, "method": {"name": "Boltzmann equation at a constant relaxation time, on r²SCAN's bands with spin–orbit coupling", "program": "The DFT code and BoltzTraP2 26.3.1", "known_error": "In our tests on six undoped semimetals at 300 K, it had the wrong sign in four, and missed the measured coefficients by 9 to 177 μV/K. In later tests with the DFT code on ScAs and WSi₂, whose bands overlap by over 1 eV, it had the right signs, and missed their small coefficients by up to 7 μV/K. Our only test on a doped crystal whose bands overlap by over 0.1 eV in r²SCAN was Cu₃SbSe₄, which is really a semiconductor, and there it missed measured coefficients by up to 340 μV/K."}, "notes": ["Each mass is that of one parabolic band with as many holes and the same conductivity or Seebeck coefficient. Those are of the holes alone, and count the undoped crystal's own among them.", "The values without an axis are for grains of all orientations side by side.", "While one sign of carrier conducts, the coefficient depends on how the relaxation time changes with energy, and not on its length. The second set of values has scattering in proportion to the density of states, which in doped crystals missed measurements by more, nearly always falling short, and sometimes had the wrong sign. Among undoped semimetals it had the measured sign in CoSi, NbP, NbAs, TaAs and ScAs, but on r²SCAN's bands not in Fe₂VAl.", "Doping only moves the Fermi level in the static crystal's bands, which is crude at 10²¹ per cm³. Phonon drag and polarons are left out, and whether the crystal can be so doped or so heated isn't calculated.", "The remaining notes are on the crystal's structure and ground state.", "A real form can lie above another if it is made at high pressure or temperature. DFT can also misrank two forms, as r²SCAN puts rutile above anatase, and hcp Co above bcc."], "caution": "Some of these results are doubtful; see the notes after them.", "values": {"net_doping_per_cm3": [1e+18, 1e+19, 1e+20, 1e+21], "seebeck_coefficient_microvolt_per_K": {"300 K": [-17, -17, -17, 8], "600 K": [-29, -29, -28, 16], "900 K": [-35, -35, -32, 19]}, "seebeck_coefficient_with_scattering_by_density_of_states_microvolt_per_K": {"300 K": [7, 7, 8, -26], "600 K": [21, 21, 22, -23], "900 K": [25, 24, 23, -15]}, "seebeck_coefficient_by_axis_microvolt_per_K": {"a": {"300 K": [-16, -16, -16, 3], "600 K": [-28, -28, -27, 7], "900 K": [-34, -33, -32, 8]}, "c": {"300 K": [-22, -22, -20, 28], "600 K": [-37, -37, -32, 50], "900 K": [-41, -41, -33, 58]}}, "conductivity_over_relaxation_time_1e18_per_ohm_m_s": {"300 K": [65, 64, 62, 55], "600 K": [65, 64, 62, 56], "900 K": [66, 66, 64, 59]}, "conductivity_over_relaxation_time_by_axis_1e18_per_ohm_m_s": {"a": {"300 K": [82, 82, 79, 65], "600 K": [82, 81, 79, 66], "900 K": [82, 82, 80, 70]}, "c": {"300 K": [29, 29, 27, 35], "600 K": [30, 30, 29, 36], "900 K": [33, 33, 32, 38]}}, "undoped_seebeck_coefficient_microvolt_per_K": {"300 K": -17, "600 K": -29, "900 K": -35}, "undoped_seebeck_coefficient_with_scattering_by_density_of_states_microvolt_per_K": {"300 K": 7, "600 K": 21, "900 K": 25}, "undoped_seebeck_coefficient_by_axis_microvolt_per_K": {"a": {"300 K": -16, "600 K": -28, "900 K": -34}, "c": {"300 K": -22, "600 K": -37, "900 K": -41}}, "undoped_conductivity_over_relaxation_time_1e18_per_ohm_m_s": {"300 K": 65, "600 K": 65, "900 K": 66}, "undoped_conductivity_over_relaxation_time_by_axis_1e18_per_ohm_m_s": {"a": {"300 K": 82, "600 K": 82, "900 K": 82}, "c": {"300 K": 29, "600 K": 30, "900 K": 33}}, "undoped_carriers_of_each_sign_per_cm3": {"300 K": 3.8e+20, "600 K": 4.1e+20, "900 K": 4.7e+20}, "fermi_level_below_the_valence_band_top_eV": {"300 K": [0.77, 0.77, 0.78, 1.04], "600 K": [0.78, 0.78, 0.8, 1.03], "900 K": [0.79, 0.8, 0.81, 1.01]}, "conductivity_mass_in_electron_masses": {"300 K": [0.28, 0.28, 0.29, 0.52], "600 K": [0.3, 0.3, 0.31, 0.52], "900 K": [0.33, 0.33, 0.34, 0.53]}, "seebeck_mass_in_electron_masses": {"300 K": [0.24, 0.24, 0.24, 0.28], "600 K": [0.24, 0.24, 0.24, 0.37], "900 K": [0.26, 0.26, 0.26, 0.43]}, "highest_power_factor_over_relaxation_time_1e10_W_per_m_K2_s": {"300 K": 0.36, "600 K": 1.5, "900 K": 2.1}, "doping_at_that_power_factor_per_cm3": {"300 K": 1e+21, "600 K": 1e+21, "900 K": 1e+21}, "seebeck_coefficient_at_that_power_factor_microvolt_per_K": {"300 K": 8, "600 K": 16, "900 K": 19}, "overlap_of_these_bands_eV": 0.91}, "structure": {"cell": {"a": 4.579, "c": 7.4}, "sites": [["Y", "2a", 0, 0, 0], ["Cu", "2b", "1/3", "2/3", 0.1717], ["Pb", "2b", "1/3", "2/3", 0.7702]], "relaxed_in": "r²SCAN", "starting_structure": "a calculated one from the Materials Project"}, "ground_state": {"method": "r²SCAN", "program": "dft", "energy_above_hull_meV_per_atom": 21, "magnetic_order": "none"}, "notes_on_the_results": {"notes": ["The undoped crystal's own electrons and holes change the coefficient by 10 μV/K or more up to 10²⁰ per cm³ at 300 K, up to 10²⁰ at 600 K and up to 10²¹ at 900 K, and the second set's often at heavier doping and lower temperature too. Those values, of which some even have their sign reversed, hang on the overlap, and on giving electrons and holes the same relaxation time. r²SCAN can close a real gap. HSE06 gives these bands no gap.", "The bands have an overlap of 0.91 eV, against an overlap of 0.87 eV without spin–orbit coupling. A narrow gap or an overlap can change much with the method, and these results with it.", "Within 0.3 eV of their top, the valence bands have maxima at a point near k = (0, 0, 0.17) (2 valleys). Here k is in the reciprocal axes of the conventional cell. Valleys with a barrier of under 15 meV between them count as one.", "BoltzTraP2 interpolated the bands from 668 k-points that symmetry leaves distinct, and misses further points in and around the overlap by about 3 meV.", "If the real crystal has a gap, even HSE06 may leave it too narrow or closed, since the structure was relaxed without one, which can move the bonds that set it.", "The undoped values hang on the overlap, and the coefficient above all on the assumption that electrons and holes have the same relaxation time. At 300, 600 and 900 K the two sets disagree even in its sign, so the bands alone don't settle it.", "The highest power factor is sought among the dopings of 10¹⁷ to 10²¹ per cm³ that give the coefficient the carriers' own sign, and leave the Fermi level within 0.5 eV of the overlap. At 300, 600 and 900 K it is still rising at one of those limits. At 300, 600 and 900 K its coefficient is under 100 μV/K in size, so the carriers' own conduction of heat would leave a poor thermoelectric.", "The remaining notes are on the crystal's structure and ground state.", "The crystal lies 21 meV per atom above another structure of this formula, one built by analogy with a form of YAuPb, in space group F-43m."]}, "run_times": {"this_property": ["r²SCAN+SOC single point with band energies, 4 runs (6 atoms, 486 k-points): from 14 s (bands at 30 k-points) to 51 s (bands at 178 k-points) on 16 vCPUs (Intel Xeon), summing to 2.7 min.", "BoltzTraP2, band interpolation and Boltzmann transport (6 atoms, 22 bands, 668 irreducible k-points): 40 s on 4 vCPUs (AMD EPYC).", "BoltzTraP2, band interpolation and search for valleys (6 atoms, 22 bands, 668 irreducible k-points): 23 s on 4 vCPUs (AMD EPYC).", "Together these used 47 vCPU-minutes."]}}